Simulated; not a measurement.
{"formula": "Na2BaAs4", "space_group": "C2/c", "property": "band gap", "method": {"name": "HSE06, without phonons or spin–orbit coupling, but for the values that name the coupling", "program": "dft", "known_error": "In our tests on 27 semiconductors to which it gave under 1 eV, HSE06 missed the measured gap by 0.2 eV on average."}, "notes": ["HSE06's band edges were sought on its k-mesh, at points where the ground state's bands lie at or near their edges, and where its own levels pointed to a narrower gap. So a place that symmetry doesn't fix is usually taken from those bands, and is only rough.", "Coordinates of k are in the reciprocal axes of the conventional cell."], "values": {"band_gap_eV": 0.59, "gap_type": "indirect", "valence_top_at": "near k = (1, 0.41, 0)", "conduction_bottom_at": "zone-boundary point k = (0.5, 0.5, −0.5)", "least_direct_gap_eV": 1.23, "least_direct_gap_at": "near k = (1, 0.2, 0)", "band_gap_with_spin_orbit_eV": 0.58}, "structure": {"cell": {"a": 19.18, "b": 5.71, "c": 6.959, "beta": 105.17}, "sites": [["Na", "8f", 0.1985, 0.0975, 0.1428], ["Ba", "4e", 0, 0.2358, 0.25], ["As", "8f", 0.1001, 0.296, 0.712], ["As", "8f", 0.1661, 0.4159, 0.4737]], "relaxed_in": "r²SCAN+rVV10", "starting_structure": "a calculated one from the Alexandria database"}, "ground_state": {"method": "r²SCAN+rVV10", "program": "dft", "energy_above_hull_meV_per_atom": 56, "band_gap_eV": 0.3, "magnetic_order": "none"}, "notes_on_the_results": {"notes": ["The gap with spin–orbit coupling is HSE06's, less the 0.01 eV that the coupling takes from the gap in r²SCAN on this structure."]}, "run_times": {"this_property": ["HSE06 single point with band energies (14 atoms, 48 k-points, bands at 5 k-points): 61 s on 16 vCPUs (Intel Xeon).", "r²SCAN single point (14 atoms, 24 k-points): 16 s on 4 vCPUs (Intel Xeon).", "r²SCAN single point (14 atoms, 120 k-points): 15 s on 16 vCPUs (Intel Xeon).", "r²SCAN single point with band energies, 2 runs (14 atoms, 72 k-points): 10 s (bands at 45 k-points) and 38 s (bands at 110 k-points) on 16 vCPUs (Intel Xeon).", "r²SCAN+SOC single point with band energies (14 atoms, 48 k-points, with a search for the band edges over many further k-points): 9 s on 16 vCPUs (AMD EPYC).", "Together these used 37 vCPU-minutes.", "Of these, the runs added for a study of the band edges with spin–orbit coupling (methods run: r²SCAN, r²SCAN+SOC) used 20 vCPU-minutes.", "A calculation may also rest on runs that weren't added for it."]}}